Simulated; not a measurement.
{"formula": "ThCu2P2", "space_group": "P-3m1", "property": "lattice thermal conductivity", "of": {"temperature_K": 300}, "method": {"name": "the phonons' Boltzmann equation with three-phonon, four-phonon and isotope scattering, and wave-like tunnelling between branches, on forces from r²SCAN", "program": "The DFT code, phono3py 4.13 and FourPhonon 1.3, with our own scripts for the force constants", "known_error": "In our test of r²SCAN near 300 K on 44 crystals that are bonded in three dimensions, it lay typically 13% above single crystals' measured values and 50% above polycrystals', and one in ten was off by a factor of 2."}, "notes": ["The conductivity is a mean over directions, for the perfect lattice as it is at 0 K, whether or not that survives to this temperature.", "The force constants were fitted to the forces in 114 randomly displaced supercells, with Born charges found by perturbation theory with r²SCAN.", "The strongest bonds set the cubic forces' share, which says little of a loosely held atom.", "The carriers' medians are weighted by the heat that each mode carries, and that of the free path needn't be the product of the other two. These medians follow whichever modes still carry the heat, so more scattering can raise them.", "The carriers' speed along a direction is only its part that way, and the figures that name no direction are of the mean.", "Branches are counted from the lowest at each wavevector.", "The phonons' mesh has 3,179 wavevectors, and a listed mode's share of the heat is that of all its equivalent wavevectors together. The modes nearest Γ also stand for the longer waves that the mesh misses, so their shares, and those of the lowest frequencies, depend on the mesh. The four-phonon rates are sampled at random, so the lifetime and share of a mode that is scattered mostly that way can be far off.", "Tunnelling between branches is in the conductivity, and is left out of the shares of the heat and of the medians.", "The grains' walls are taken to scatter every phonon. The values by axis within one grain include tunnelling.", "Wavevectors q are in the reciprocal axes of the conventional cell.", "The vibrations are calculated without spin–orbit coupling, which can shift them with such heavy atoms.", "The remaining notes are on the crystal's structure and ground state.", "A real form can lie above another if it is made at high pressure or temperature. DFT can also misrank two forms, as r²SCAN puts rutile above anatase, and hcp Co above bcc."], "caution": "Some of these results are doubtful; see the notes after them.", "structure": {"cell": {"a": 4.008, "c": 6.491}, "sites": [["Th", "1a", 0, 0, 0], ["Cu", "2d", "1/3", "2/3", 0.3642], ["P", "2d", "1/3", "2/3", 0.7312]], "relaxed_in": "r²SCAN", "starting_structure": "a measured one from the Crystallography Open Database"}, "values": {"conductivity_W_per_m_K": 9.0, "conductivity_by_axis_W_per_m_K": {"a": 11, "b": 11, "c": 5.3}, "isotopically_pure_conductivity_W_per_m_K": 9.1, "conductivity_in_100_nm_grains_W_per_m_K": 6.0, "conductivity_by_axis_within_one_100_nm_grain_W_per_m_K": {"a": 7.2, "b": 7.2, "c": 3.5}, "frequency_below_which_heat_is_carried_in_100_nm_grains_cm-1": {"50%": 73, "90%": 114}, "percent_of_heat_by_the_lowest_three_branches_in_100_nm_grains": 80, "lattice_thermal_diffusivity_mm2_per_s": 4.2, "isochoric_heat_capacity_MJ_per_m3_K": 2.12, "heat_carriers": {"median_free_path_nm": 44, "median_speed_km_per_s": 2.1, "median_lifetime_ps": 20, "percent_of_heat_capacity_that_carries_half_the_heat": 3.1}, "heat_carriers_along_the_best_direction": {"median_speed_km_per_s": 1.6, "median_lifetime_ps": 21, "percent_of_heat_capacity_that_carries_half_the_heat": 1.8}, "heat_carriers_along_the_worst_direction": {"median_speed_km_per_s": 1.6, "median_lifetime_ps": 19, "percent_of_heat_capacity_that_carries_half_the_heat": 0.86}, "frequency_below_which_heat_is_carried_cm-1": {"50%": 69, "90%": 107}, "percent_of_heat_by_frequency_cm-1": {"0 to 20": 2, "20 to 40": 18, "40 to 60": 20, "60 to 80": 27, "80 to 100": 19, "100 to 120": 8, "120 to 140": 2, "over 140": 4}, "percent_of_heat_by_branch": {"1": 22, "2": 37, "3": 26, "4": 4, "5": 3, "6": 1, "7 to 15": 7}, "modes_that_carry_the_most_heat": [{"branch": 3, "at": "q = (1/17, 0, 0)", "equivalent_wavevectors": 6, "frequency_cm-1": 29, "speed_km_per_s": 5.0, "lifetime_ps": 56, "percent_of_heat": 2.8}, {"branch": 3, "at": "q = (0, 0, 1/11)", "equivalent_wavevectors": 2, "frequency_cm-1": 25, "speed_km_per_s": 5.3, "lifetime_ps": 110, "percent_of_heat": 1.7}, {"branch": 3, "at": "q = (1/17, 0, 1/11)", "equivalent_wavevectors": 6, "frequency_cm-1": 35, "speed_km_per_s": 4.5, "lifetime_ps": 44, "percent_of_heat": 1.5}, {"branch": 3, "at": "q = (2/17, 1/17, 0)", "equivalent_wavevectors": 12, "frequency_cm-1": 72, "speed_km_per_s": 4.2, "lifetime_ps": 33, "percent_of_heat": 1.4}, {"branch": 3, "at": "q = (1/17, 1/17, 1/11)", "equivalent_wavevectors": 12, "frequency_cm-1": 51, "speed_km_per_s": 4.5, "lifetime_ps": 24, "percent_of_heat": 1.3}, {"branch": 2, "at": "q = (1/17, 0, 0)", "equivalent_wavevectors": 6, "frequency_cm-1": 17, "speed_km_per_s": 3.1, "lifetime_ps": 58, "percent_of_heat": 1.1}, {"branch": 3, "at": "q = (0, 1/17, 1/11)", "equivalent_wavevectors": 6, "frequency_cm-1": 32, "speed_km_per_s": 4.2, "lifetime_ps": 37, "percent_of_heat": 1.1}, {"branch": 3, "at": "q = (2/17, 0, 0)", "equivalent_wavevectors": 6, "frequency_cm-1": 56, "speed_km_per_s": 4.6, "lifetime_ps": 35, "percent_of_heat": 1.0}], "heat_capacity_weighted_anharmonic_linewidth_percent_of_frequency": 0.86, "cubic_forces_at_classical_thermal_displacements_percent_of_harmonic": 19, "four_phonon_percent_of_heat_carrying_phonons_scattering": 36, "tunnelling_percent_of_conductivity": 1}, "ground_state": {"method": "r²SCAN", "program": "dft", "energy_above_hull_meV_per_atom": 27, "magnetic_order": "none"}, "notes_on_the_results": {"notes": ["The conductivity would be 130% higher without four-phonon scattering, and 7% lower in the relaxation-time approximation. The rise without four-phonon scattering is more than those collisions' share suggests, partly since it rests on modes with little other scattering, which are sampled coarsely.", "Our own correction for the longest sound waves, which phono3py's mesh samples poorly, gives 5% of the conductivity.", "By the fitted force constants, the lowest optical mode at Γ is 85 cm⁻¹, moving the atoms mostly perpendicular to c, with 89% of its kinetic energy on Cu and 11% on P; and the lowest mode of the waves that double the cell, at A, is 22 cm⁻¹, moving the atoms mostly perpendicular to c, with 51% of its kinetic energy on Th, 34% on Cu and 15% on P. Under 40 cm⁻¹ the fit can be off by tens of cm⁻¹, and can hide a weak instability. A mode can be low because its atoms are heavy, so these shares needn't show which atom is held most loosely.", "A separate calculation of its harmonic spectrum, by frozen waves, found no imaginary mode at its own wavevectors.", "The remaining notes are on the crystal's structure and ground state.", "The crystal lies 27 meV per atom above another structure of this formula, one from Alexandria in space group Pnma.", "In r²SCAN, a gap as narrow as this crystal's is often half the real one, or less."]}, "run_times": {"this_property": ["Drawing of randomly displaced supercells: 1 s on 4 vCPUs (AMD EPYC).", "r²SCAN single point, 118 runs: from 7 s (20 atoms, 48 k-points) to 42 s (30 atoms, 100 k-points) on 16 vCPUs (AMD EPYC), summing to 34 min.", "r²SCAN DFPT permittivity and Born charges with their ground state (5 atoms, 450 k-points, further k-points of its own for the field's response): 28 s on 16 vCPUs (AMD EPYC).", "phono3py and FourPhonon, phonon Boltzmann transport with three-phonon scattering and randomly sampled four-phonon processes, after a fit of force constants to given forces (5 atoms, 3,179 three-phonon q-points): 3.6 min on 16 vCPUs (AMD EPYC).", "Together these used 10 vCPU-hours."]}}